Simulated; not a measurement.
{"material": "amorphous SiO₂/largely crystalline HfO₂ with an oxide layer of 75% Sr and 25% V", "family": "dipole layers between amorphous silica and largely crystalline hafnia", "design": {"dopant": "V", "codopant": "Sr", "share": 75}, "added_cations_1e14_per_cm2": {"Sr": 5.44, "V": 1.81}, "method": "Learned potentials made this structure. NEP89 quenched the two films, and PET-MAD relaxed them, and then, with every mass set to 25 u, melted the middle of the stack at 5000 K, held it at 3200 K for 4.5 ps, cooled it to 1400 K in 9 ps and then to 100 K, and relaxed it. r²SCAN at 500 eV (PAW, Γ point, dipole correction) then relaxed it for up to 12 steps, towards 0.12 eV/Å. Atoms tagged 0 stayed where the potentials put them, and those tagged 2 moved as one body. The undoped stacks' and crystalline oxides' values were calculated beforehand in the DFT code, with the same PAW files. A threshold shift is the vacuum step of a blank, which is the same stack with a layer of HfO₂, less this stack's.", "check_against_measurements": "This method missed its check: for six elements, differences between mean shifts were 0.32 V off, where 0.25 was allowed and predicting no change gives 0.44. That supports a large change's direction, and not its size. The other quantities are unchecked. Measured with Sr alone, in other stacks: the most negative of five caps of unknown dose (Kirsch et al., Applied Physics Letters, 2008), whose shifts were 0.25 to 0.6 V in size (Sivasubramani et al., VLSI Symposium 2007). No measured shift was compared for V.", "limits": "There is no silicon channel, gate metal or fixed charge, and the layer was put at the interface by hand. The potentials have no explicit long-range electrostatics. PET-MAD's energies favour large dipoles more than r²SCAN's do, so it probably exaggerates differences between layers. The slab's free faces can set its gap. The melt's height is fixed by an assumed volume for each oxide, which the added thickness mostly repeats.", "note": "This is one small glass. Its step scatters from glass to glass by 0.6 to 1.2 V, depending on the layer, so only the mean of many is a prediction. A state's shares are as the DFT code divides it among the atoms, and another division would give other shares.", "zero_of_the_shifts": "The blank only adds HfO₂ to HfO₂, which should shift nothing, yet its vacuum step lies 0.26 ± 0.05 V from that of the stack with no layer, for an unknown cause. So the zero of these shifts is unsure by about that much, and those from the blank were mostly more negative than the measured ones.", "threshold_shift_of_all_cells_V": {"mean": -0.966, "standard_error": 0.083, "cells": 128, "mean_from_the_stack_with_no_layer": -0.702}, "r2SCAN": {"vacuum_step_hafnia_less_silica_eV": -0.757, "slab_gap_eV": 2.586, "highest_filled_state_shares": {"O": 0.95, "Si": 0.0, "Hf": 0.03, "Sr": 0.01, "V": 0.0}, "lowest_empty_state_shares": {"O": 0.26, "Si": 0.01, "Hf": 0.01, "Sr": 0.01, "V": 0.71}, "threshold_shift_V": -0.625, "largest_force_left_eV_per_angstrom": 0.065, "dopants": {"Sr": {"effective_coordination_number": 5.3, "oxygen_bond_angstrom": 2.532, "share_of_its_oxygens_on_Si": 0.35, "share_of_its_oxygens_on_Hf": 0.62}, "V": {"effective_coordination_number": 4.42, "oxygen_bond_angstrom": 1.767, "share_of_its_oxygens_on_Si": 0.33, "share_of_its_oxygens_on_Hf": 0.44}}, "Si_O_Si_bridges": 44, "oxygens_on_one_Si": 8, "O_O_bonds": 0}, "structure_from_the_learned_potentials": {"cell_angstrom": [10.5, 10.5, 29.0], "elements": "O O O O O O O O Si O Si O O O Si O Si O O Si O Si O O Si Si Si O O O Si O O O Si O Si O O O Si O O O O O O O O Si Si Si Si O Si O O O O Si O O Si O Si O Si O O O Si Si Hf O O Hf Hf O O O O Hf O O O O O Hf O Hf O O O O Hf O O Hf O Hf O Hf O O O O O O Hf O O O O Hf Hf Hf O Hf O O Hf O O O Hf O Hf O O O Hf Hf O O Hf O Hf O O O Hf O Hf O O Sr O Sr O O V O O O Sr V O Sr O O O Sr Sr", "tags": "0010101011011011001010000001111001010101011010001010001011110011101010112121222212122121111211212112121222112222121121221121221221221121111212111111111111111111111", "positions_angstrom": [[5.346, 7.885, 5.375], [6.791, 5.822, 5.776], [7.795, 10.251, 10.372], [0.037, 2.566, 6.591], [5.7, 1.613, 11.974], [3.437, 4.273, 8.01], [7.945, 7.81, 11.599], [1.665, 0.792, 5.623], [4.221, 9.557, 10.826], [6.784, 2.081, 9.706], [1.586, 2.216, 6.385], [7.886, 5.444, 10.166], [10.184, 6.528, 11.17], [2.336, 8.826, 7.121], [7.988, 1.037, 9.331], [1.591, 3.015, 9.787], [7.77, 0.373, 6.224], [4.191, 5.452, 5.751], [8.389, 5.586, 12.896], [1.474, 7.513, 7.598], [5.52, 1.011, 16.485], [8.383, 5.905, 6.045], [7.542, 0.557, 7.819], [5.347, 9.317, 7.571], [9.937, 8.491, 5.835], [5.214, 8.133, 8.686], [2.143, 9.734, 5.76], [10.332, 2.504, 14.066], [0.907, 9.104, 13.328], [3.982, 8.372, 9.727], [9.952, 1.933, 12.612], [5.153, 6.782, 7.771], [8.458, 3.424, 7.91], [1.902, 6.927, 14.368], [2.932, 2.97, 8.825], [4.71, 0.312, 9.95], [5.375, 6.476, 6.174], [2.256, 6.907, 11.619], [8.534, 5.994, 7.67], [0.754, 8.951, 10.756], [9.028, 3.075, 6.412], [5.583, 9.104, 11.659], [10.034, 4.43, 9.329], [8.937, 9.77, 5.924], [2.953, 9.916, 11.789], [9.098, 7.178, 5.298], [3.725, 9.862, 5.319], [1.899, 6.135, 6.818], [9.491, 1.718, 9.572], [8.52, 4.809, 8.78], [7.033, 8.877, 10.821], [2.922, 4.879, 6.579], [5.168, 9.394, 5.943], [10.449, 7.977, 7.289], [1.282, 9.867, 11.98], [0.84, 8.941, 5.056], [6.598, 8.105, 9.476], [4.569, 6.534, 13.471], [0.495, 0.777, 12.067], [1.425, 8.51, 14.753], [6.382, 10.398, 5.51], [2.355, 1.893, 7.771], [1.0, 7.335, 10.657], [4.192, 2.73, 9.84], [6.842, 1.279, 13.135], [8.192, 1.866, 5.716], [5.354, 1.742, 10.392], [2.261, 3.598, 5.787], [1.482, 7.077, 9.147], [8.988, 4.465, 5.56], [10.477, 3.033, 9.998], [8.564, 6.278, 11.465], [4.068, 2.444, 23.519], [8.366, 1.582, 12.583], [2.779, 4.197, 23.889], [5.913, 7.68, 18.086], [1.403, 4.196, 22.419], [0.28, 9.446, 22.122], [8.06, 5.939, 21.928], [8.055, 9.441, 21.928], [1.942, 9.915, 18.156], [4.065, 9.444, 23.52], [5.582, 3.82, 16.475], [5.534, 5.945, 22.121], [5.219, 7.694, 23.94], [7.056, 5.846, 18.188], [2.807, 9.444, 21.936], [5.617, 4.184, 18.548], [0.188, 4.199, 16.421], [0.543, 4.06, 18.407], [6.898, 4.165, 20.267], [8.025, 7.693, 23.88], [6.923, 0.717, 20.238], [2.728, 9.327, 15.218], [1.402, 7.697, 22.421], [2.154, 7.719, 20.159], [2.774, 0.694, 23.891], [2.996, 9.591, 19.805], [4.516, 6.208, 18.534], [4.07, 5.944, 23.517], [9.416, 0.737, 20.07], [6.654, 4.196, 22.414], [4.226, 0.691, 20.118], [10.465, 7.697, 23.944], [5.221, 4.195, 23.942], [2.777, 7.697, 23.892], [9.43, 4.416, 19.626], [1.662, 4.14, 20.299], [9.313, 9.444, 23.512], [2.81, 5.948, 21.936], [0.283, 2.447, 22.123], [5.529, 9.446, 22.124], [4.188, 4.18, 20.027], [9.315, 2.445, 23.512], [5.655, 0.662, 18.606], [0.343, 0.695, 18.524], [5.216, 0.696, 23.944], [3.08, 2.428, 19.862], [8.023, 0.697, 23.877], [10.464, 0.695, 23.941], [9.672, 2.468, 16.016], [4.409, 2.375, 18.335], [8.026, 4.198, 23.89], [6.249, 7.7, 16.129], [6.646, 0.696, 22.412], [8.057, 2.453, 21.929], [8.376, 9.418, 19.732], [0.286, 5.947, 22.128], [10.468, 4.194, 23.943], [1.649, 0.711, 20.305], [1.4, 0.696, 22.419], [9.315, 5.943, 23.515], [6.918, 2.457, 18.301], [9.378, 7.56, 19.661], [6.649, 7.696, 22.411], [4.554, 9.211, 18.518], [2.942, 5.821, 19.784], [6.822, 7.705, 20.188], [8.026, 1.269, 16.08], [2.808, 2.442, 21.937], [8.169, 6.009, 19.85], [5.531, 2.446, 22.123], [8.293, 2.468, 19.778], [1.697, 5.687, 18.247], [9.637, 2.413, 18.174], [5.011, 8.899, 14.367], [1.752, 2.42, 18.308], [6.566, 5.409, 14.763], [6.827, 10.338, 13.799], [0.426, 0.959, 16.44], [2.942, 6.223, 13.119], [9.64, 9.642, 18.136], [6.322, 2.422, 14.227], [7.057, 9.506, 18.186], [8.406, 9.458, 15.938], [6.61, 2.409, 15.973], [7.998, 3.693, 15.777], [0.671, 7.809, 17.933], [0.125, 8.269, 15.65], [2.54, 4.654, 13.223], [10.229, 3.185, 11.606], [2.864, 1.004, 16.389], [0.074, 5.024, 13.98]]}, "structure_after_r2SCAN": {"cell_angstrom": [10.5, 10.5, 29.0], "elements": "O O O O O O O O Si O Si O O O Si O Si O O Si O Si O O Si Si Si O O O Si O O O Si O Si O O O Si O O O O O O O O Si Si Si Si O Si O O O O Si O O Si O Si O Si O O O Si Si Hf O O Hf Hf O O O O Hf O O O O O Hf O Hf O O O O Hf O O Hf O Hf O Hf O O O O O O Hf O O O O Hf Hf Hf O Hf O O Hf O O O Hf O Hf O O O Hf Hf O O Hf O Hf O O O Hf O Hf O O Sr O Sr O O V O O O Sr V O Sr O O O Sr Sr", "tags": "0010101011011011001010000001111001010101011010001010001011110011101010112121222212122121111211212112121222112222121121221121221221221121111212111111111111111111111", "positions_angstrom": [[5.346, 7.885, 5.375], [6.791, 5.822, 5.776], [7.817, 10.252, 10.349], [0.037, 2.566, 6.591], [5.742, 1.61, 11.957], [3.437, 4.273, 8.01], [7.977, 7.818, 11.575], [1.665, 0.792, 5.623], [4.254, 9.575, 10.808], [6.805, 2.096, 9.691], [1.586, 2.216, 6.385], [7.904, 5.434, 10.172], [10.215, 6.54, 11.131], [2.336, 8.826, 7.121], [8.002, 1.042, 9.324], [1.596, 3.028, 9.777], [7.77, 0.373, 6.224], [4.191, 5.452, 5.751], [8.463, 5.612, 12.884], [1.474, 7.513, 7.598], [5.733, 1.005, 16.424], [8.383, 5.905, 6.045], [7.542, 0.557, 7.819], [5.347, 9.317, 7.571], [9.937, 8.491, 5.835], [5.214, 8.133, 8.686], [2.143, 9.734, 5.76], [10.441, 2.485, 13.999], [0.974, 9.118, 13.299], [3.99, 8.386, 9.72], [10.003, 1.93, 12.562], [5.153, 6.782, 7.771], [8.458, 3.424, 7.91], [1.983, 6.883, 14.273], [2.932, 2.97, 8.825], [4.762, 0.316, 9.925], [5.375, 6.476, 6.174], [2.309, 6.896, 11.58], [8.534, 5.994, 7.67], [0.798, 8.945, 10.734], [9.028, 3.075, 6.412], [5.61, 9.108, 11.637], [10.048, 4.441, 9.297], [8.937, 9.77, 5.924], [2.987, 9.954, 11.752], [9.098, 7.178, 5.298], [3.725, 9.862, 5.319], [1.899, 6.135, 6.818], [9.508, 1.719, 9.539], [8.52, 4.809, 8.78], [7.058, 8.881, 10.802], [2.922, 4.879, 6.579], [5.168, 9.394, 5.943], [10.449, 7.977, 7.289], [1.326, 9.876, 11.944], [0.84, 8.941, 5.056], [6.606, 8.105, 9.463], [4.649, 6.493, 13.412], [0.54, 0.784, 11.993], [1.525, 8.461, 14.684], [6.382, 10.398, 5.51], [2.355, 1.893, 7.771], [1.044, 7.332, 10.644], [4.194, 2.72, 9.837], [6.909, 1.27, 13.1], [8.192, 1.866, 5.716], [5.378, 1.75, 10.382], [2.261, 3.598, 5.787], [1.508, 7.065, 9.132], [8.988, 4.465, 5.56], [10.482, 3.042, 9.97], [8.606, 6.292, 11.449], [4.358, 2.456, 23.438], [8.424, 1.569, 12.527], [3.069, 4.209, 23.808], [6.171, 7.68, 18.04], [1.693, 4.208, 22.338], [0.571, 9.458, 22.042], [8.35, 5.951, 21.847], [8.345, 9.453, 21.847], [2.206, 9.922, 18.07], [4.355, 9.456, 23.439], [5.803, 3.835, 16.432], [5.824, 5.957, 22.04], [5.509, 7.706, 23.859], [7.314, 5.856, 18.108], [3.097, 9.456, 21.855], [5.872, 4.199, 18.497], [0.392, 4.198, 16.342], [0.811, 4.068, 18.312], [7.172, 4.174, 20.184], [8.315, 7.705, 23.8], [7.193, 0.729, 20.15], [2.846, 9.251, 15.144], [1.692, 7.709, 22.34], [2.403, 7.727, 20.076], [3.064, 0.706, 23.81], [3.253, 9.6, 19.724], [4.773, 6.224, 18.474], [4.361, 5.956, 23.436], [9.685, 0.748, 20.003], [6.944, 4.208, 22.333], [4.484, 0.697, 20.036], [10.755, 7.709, 23.863], [5.511, 4.207, 23.86], [3.067, 7.709, 23.811], [9.694, 4.434, 19.526], [1.921, 4.146, 20.205], [9.603, 9.456, 23.431], [3.1, 5.96, 21.854], [0.573, 2.459, 22.042], [5.819, 9.458, 22.043], [4.443, 4.197, 19.961], [9.605, 2.457, 23.432], [5.903, 0.664, 18.54], [0.6, 0.698, 18.449], [5.507, 0.708, 23.862], [3.332, 2.439, 19.777], [8.314, 0.709, 23.796], [10.754, 0.707, 23.86], [9.878, 2.446, 15.971], [4.678, 2.392, 18.288], [8.316, 4.21, 23.809], [6.466, 7.699, 16.066], [6.936, 0.708, 22.33], [8.347, 2.465, 21.848], [8.638, 9.435, 19.655], [0.576, 5.959, 22.047], [10.758, 4.206, 23.862], [1.913, 0.723, 20.218], [1.69, 0.708, 22.338], [9.605, 5.955, 23.434], [7.184, 2.466, 18.211], [9.638, 7.57, 19.58], [6.939, 7.708, 22.33], [4.811, 9.197, 18.47], [3.192, 5.83, 19.701], [7.089, 7.712, 20.106], [8.238, 1.26, 16.014], [3.099, 2.454, 21.856], [8.443, 6.014, 19.77], [5.821, 2.458, 22.042], [8.554, 2.475, 19.696], [1.97, 5.688, 18.147], [9.895, 2.414, 18.108], [5.138, 8.832, 14.342], [2.014, 2.427, 18.203], [6.73, 5.42, 14.76], [6.893, 10.318, 13.736], [0.657, 0.952, 16.349], [3.033, 6.16, 13.045], [9.892, 9.651, 18.061], [6.451, 2.42, 14.195], [7.308, 9.509, 18.109], [8.566, 9.436, 15.872], [6.824, 2.416, 15.931], [8.206, 3.683, 15.662], [0.923, 7.815, 17.868], [0.244, 8.192, 15.598], [2.63, 4.594, 13.144], [10.233, 3.2, 11.568], [3.079, 0.984, 16.266], [0.149, 5.011, 13.949]]}, "run_times": ["melt and quench of 2 cells with the learned potential PET-MAD, 64 runs (163 atoms): 2,560 to 5,248 s each on 4 vCPUs (AMD EPYC, Intel Xeon).", "r²SCAN relaxation, 128 runs (163 atoms): 107 to 1,574 s each on 16 vCPUs (AMD EPYC, Intel Xeon).", "HSE06 single point, 4 runs (163 atoms): 439 to 1,027 s each on 16 vCPUs (AMD EPYC, Intel Xeon)."]}